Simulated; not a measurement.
{"formula": "BaAsF", "space_group": "Cmcm", "property": "Seebeck coefficient against doping and temperature", "of": {"carriers": "holes"}, "method": {"name": "Boltzmann equation at a constant relaxation time, on r²SCAN's bands with spin–orbit coupling and without rVV10", "program": "The DFT code and BoltzTraP2 26.3.1", "known_error": "In our tests on six undoped semimetals at 300 K, it had the wrong sign in four, and missed the measured coefficients by 9 to 177 μV/K. In later tests with the DFT code on ScAs and WSi₂, whose bands overlap by over 1 eV, it had the right signs, and missed their small coefficients by up to 7 μV/K. Our only test on a doped crystal whose bands overlap by over 0.1 eV in r²SCAN was Cu₃SbSe₄, which is really a semiconductor, and there it missed measured coefficients by up to 340 μV/K."}, "notes": ["Each mass is that of one parabolic band with as many holes and the same conductivity or Seebeck coefficient. Those are of the holes alone, and count the undoped crystal's own among them. The Seebeck mass is null where no such band was found.", "While one sign of carrier conducts, the coefficient depends on how the relaxation time changes with energy, and not on its length. The second set of values has scattering in proportion to the density of states, which in doped crystals missed measurements by more, nearly always falling short, and sometimes had the wrong sign. Among undoped semimetals it had the measured sign in CoSi, NbP, NbAs, TaAs and ScAs, but on r²SCAN's bands not in Fe₂VAl.", "Doping only moves the Fermi level in the static crystal's bands, which is crude at 10²¹ per cm³. Phonon drag and polarons are left out, and whether the crystal can be so doped or so heated isn't calculated."], "caution": "Some of these results are doubtful; see the notes after them.", "values": {"net_doping_per_cm3": [1e+18, 1e+19, 1e+20, 1e+21], "seebeck_coefficient_microvolt_per_K": {"300 K": [-2, -2, 2, 2], "600 K": [0, 0, 0, -1], "900 K": [1, 1, 1, 0]}, "seebeck_coefficient_with_scattering_by_density_of_states_microvolt_per_K": {"300 K": [-9, -9, -7, -13], "600 K": [-15, -15, -16, -19], "900 K": [-21, -21, -21, -20]}, "seebeck_coefficient_by_axis_microvolt_per_K": {"a": {"300 K": [-2, -2, -2, -7], "600 K": [-5, -5, -5, -13], "900 K": [-9, -9, -10, -17]}, "b": {"300 K": [1, 1, 3, -5], "600 K": [8, 8, 7, 8], "900 K": [10, 10, 11, 18]}, "c": {"300 K": [-2, -2, 3, 4], "600 K": [1, 1, 1, 1], "900 K": [2, 2, 2, 2]}}, "conductivity_over_relaxation_time_1e18_per_ohm_m_s": {"300 K": [220, 220, 220, 230], "600 K": [230, 230, 230, 230], "900 K": [230, 230, 230, 230]}, "conductivity_over_relaxation_time_by_axis_1e18_per_ohm_m_s": {"a": {"300 K": [100, 100, 100, 99], "600 K": [100, 100, 100, 97], "900 K": [100, 100, 100, 96]}, "b": {"300 K": [0.44, 0.44, 0.44, 0.43], "600 K": [0.43, 0.43, 0.44, 0.45], "900 K": [0.43, 0.43, 0.43, 0.46]}, "c": {"300 K": [560, 560, 560, 580], "600 K": [580, 580, 580, 580], "900 K": [570, 570, 570, 580]}}, "undoped_seebeck_coefficient_microvolt_per_K": {"300 K": -2, "600 K": 0, "900 K": 1}, "undoped_seebeck_coefficient_with_scattering_by_density_of_states_microvolt_per_K": {"300 K": -9, "600 K": -15, "900 K": -21}, "undoped_seebeck_coefficient_by_axis_microvolt_per_K": {"a": {"300 K": -2, "600 K": -5, "900 K": -9}, "b": {"300 K": 1, "600 K": 8, "900 K": 10}, "c": {"300 K": -2, "600 K": 1, "900 K": 2}}, "undoped_conductivity_over_relaxation_time_1e18_per_ohm_m_s": {"300 K": 220, "600 K": 230, "900 K": 230}, "undoped_conductivity_over_relaxation_time_by_axis_1e18_per_ohm_m_s": {"a": {"300 K": 100, "600 K": 100, "900 K": 100}, "b": {"300 K": 0.44, "600 K": 0.43, "900 K": 0.43}, "c": {"300 K": 560, "600 K": 580, "900 K": 570}}, "undoped_carriers_of_each_sign_per_cm3": {"300 K": 1.4e+21, "600 K": 1.4e+21, "900 K": 1.4e+21}, "fermi_level_below_the_valence_band_top_eV": {"300 K": [0.63, 0.63, 0.64, 0.75], "600 K": [0.62, 0.62, 0.64, 0.74], "900 K": [0.62, 0.62, 0.63, 0.74]}, "conductivity_mass_in_electron_masses": {"300 K": [0.28, 0.28, 0.28, 0.32], "600 K": [0.27, 0.27, 0.28, 0.32], "900 K": [0.28, 0.28, 0.28, 0.33]}, "seebeck_mass_in_electron_masses": {"300 K": [null, 0.19, 0.44, 0.64], "600 K": [0.39, 0.39, 0.4, 0.43], "900 K": [0.41, 0.41, 0.41, 0.44]}, "highest_power_factor_over_relaxation_time_1e10_W_per_m_K2_s": {"300 K": 0.67, "600 K": 0.0024, "900 K": 0.011}, "doping_at_that_power_factor_per_cm3": {"300 K": 2e+20, "600 K": 1e+17, "900 K": 1e+17}, "seebeck_coefficient_at_that_power_factor_microvolt_per_K": {"300 K": 5, "600 K": 0, "900 K": 1}, "overlap_of_these_bands_eV": 0.97}, "structure": {"cell": {"a": 4.471, "b": 14.614, "c": 4.336}, "sites": [["Ba", "4c", 0, 0.1503, 0.25], ["As", "4c", 0, 0.4586, 0.25], ["F", "4c", 0, 0.7463, 0.25]], "relaxed_in": "r²SCAN+rVV10", "starting_structure": "a calculated one from the Alexandria database"}, "ground_state": {"method": "r²SCAN+rVV10", "program": "dft", "energy_above_hull_meV_per_atom": 0, "magnetic_order": "none"}, "notes_on_the_results": {"notes": ["The undoped crystal's own electrons and holes change the coefficient by 10 μV/K or more up to 10²⁰ per cm³ at 300 K, up to 10²¹ at 600 K and up to 10²¹ at 900 K, and the second set's often at heavier doping and lower temperature too. Those values, of which some even have their sign reversed, hang on the overlap, and on giving electrons and holes the same relaxation time. r²SCAN can close a real gap. HSE06 gives these bands no gap.", "The bands have an overlap of 0.97 eV, against an overlap of 0.80 eV without spin–orbit coupling. A narrow gap or an overlap can change much with the method, and these results with it.", "Within 0.3 eV of their top, the valence bands have maxima at a point near k = (0, 0.1, 0.21) (2 valleys). Here k is in the reciprocal axes of the conventional cell. Valleys with a barrier of under 15 meV between them count as one.", "BoltzTraP2 interpolated the bands from 815 k-points that symmetry leaves distinct, and misses further points in and around the overlap by about 3 meV.", "If the real crystal has a gap, even HSE06 may leave it too narrow or closed, since the structure was relaxed without one, which can move the bonds that set it.", "The undoped values hang on the overlap, and the coefficient above all on the assumption that electrons and holes have the same relaxation time. At 900 K the two sets disagree even in its sign, so the bands alone don't settle it.", "The values without an axis are for grains of all orientations side by side. It can conduct under 5% as well along b as it does at best, so the coefficient there is of little use, and a few carriers of the other sign can set it.", "The highest power factor is sought among the dopings of 10¹⁷ to 10²¹ per cm³ that give the coefficient the carriers' own sign, and leave the Fermi level within 0.5 eV of the overlap. At 600 and 900 K it is still rising at one of those limits. At 300, 600 and 900 K its coefficient is under 100 μV/K in size, so the carriers' own conduction of heat would leave a poor thermoelectric."]}, "run_times": {"this_property": ["r²SCAN single point, 2 runs (6 atoms): 8 s (64 k-points) and 24 s (672 k-points) on 4 vCPUs (Intel Xeon).", "r²SCAN single point with band energies (6 atoms, 336 k-points, bands at 286 k-points): 8 s on 16 vCPUs (Intel Xeon).", "r²SCAN+SOC single point with band energies, 4 runs (6 atoms, 378 k-points): from 13 s (bands at 260 k-points) to 27 s (bands at 266 k-points) on 16 vCPUs, summing to 67 s.", "BoltzTraP2, band interpolation and Boltzmann transport (6 atoms, 3 bands, 815 irreducible k-points): 27 s on 4 vCPUs (AMD EPYC).", "BoltzTraP2, band interpolation and search for valleys (6 atoms, 3 bands, 815 irreducible k-points): 24 s on 4 vCPUs (AMD EPYC).", "Together these used 26 vCPU-minutes."]}}